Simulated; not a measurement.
{"step": "Pt(CH3)3(Cp)* + O* → Pt(cyclo[CCHCHCHCH])(CH3)3* + OH*", "abbreviations": {"Cp": "cyclopentadienyl, C5H5"}, "face": "Pt(111)", "about": "Part of a network of reactions for the thermal atomic layer deposition of Pt on itself. The slab was cut from the crystal at rev-vdW-DF2's lattice (a = 3.954 Å), and is 6.8 Å thick, with its lowest 50% of atoms held. In rev-vdW-DF2's tests of this slab with Cl, CO and an adatom, a finer k-mesh than the energies' moved an energy of adsorption by up to 0.02 eV (1.5%), a wider cell (where the site was the same) by 0.03 eV (1.7%), and more held layers by 0.04 eV (2.7%), where the percentages are of those energies' mean size.", "method": "Plane-wave PAW DFT in our DFT code. rev-vdW-DF2 made the structures and vibrations, from starts that learned potentials proposed, and r²SCAN+rVV10, optB88-vdW and RPBE are single points on those structures. optB88-vdW is close kin to rev-vdW-DF2, so their agreement shows little, and RPBE has no dispersion, so it binds large fragments too weakly. A star marks what is adsorbed. Each fragment is alone in its cell on a clean face, where a film that grows is crowded and rough. Energies are electronic, with no zero-point energy unless they say so. The slab is Pt100, with its lowest 50 atoms held, in a cell of 1.69 nm² by 27.5 Å, with a dipole correction. Its k-mesh is 2×2 shifted for structures and 2×2 shifted for energies, which are extrapolated from a Gaussian smearing of 0.2 eV. Each energy had a search for lower electronic states. rev-vdW-DF2's also tested for a magnet, and the other methods have spin only where it found one. Wavenumbers are with the slab held still, so by the reduced mass the stretch of a bond to one of its atoms is too low, by up to about half where that atom is much the lighter. Reactants and products are each at their lowest found, and apart, from runs that aren't among those timed here. For a metal complex that any cycle doses, a whole silane, H2, O2, O3 and N2O, that is only among the forms in which it lands from the gas. Atoms count as bonded within 1.22 times the sum of their covalent radii plus 0.1 Å, and hollows of different stacking aren't told apart.", "search": "The learned potential PET-MAD began 18 scans and 40 guesses with the bonds half made, and refined the lowest, which it also tried at 24 other places. Another learned potential climbed from 32 copies of the lowest tops. DFT tried 4 of the lowest paths, and a lower one may exist. Moves between sites and conformers are taken to be faster than the step. One calculator jumped between all these structures, which is the likely cause of any warning on its trajectory's energy.", "known_errors": ["Against 15 barriers of small molecules on Ru, Rh, Ir and NiAl, derived from measurements (three are those of functionals that match molecular beams, one of them RPBE), the mean absolute error was 0.41 eV (46% of the mean size) in rev-vdW-DF2, 0.50 (55%) in r²SCAN+rVV10, 0.35 (39%) in optB88-vdW and 0.16 (18%) in RPBE. On average rev-vdW-DF2 put the 7 from the gas 0.56 eV (77%) too low, the 5 splittings on the surface 0.29 eV (31%) too low and the 3 recombinations 0.28 eV (22%) too high. In rev-vdW-DF2, 29 differences between them of over 0.2 eV (0.87 on average) were 58% off, and 86% had the right sign. So rev-vdW-DF2 missed our pass mark (0.2 eV and 25%, with differences under 50% off and 85% right in sign). RPBE met it. Trends between faces are barely tested. No measured case had a halogen, a precursor or a large ligand, or was on Mo or a silicide.", "In all 26 whole reactions that were checked against tabulated enthalpies (of metal halides, carbonyls and RuO₄), all four methods put the way from the gaseous precursor to the film too far uphill, by a mean 1.6 to 1.9 eV a molecule (47% to 57% of the mean size). Their spread doesn't show this error, and how it's shared among the steps is unknown.", "A random 162 steps were searched again on PET-MAD alone, about three times as hard and from another seed. In rev-vdW-DF2 its top was over 0.1 eV lower (about 14% of a typical barrier) in 24, and that much higher in 11. Only 10 of the lower ones were converged saddles that lead to the products, and those were at most 0.5 eV lower.", "As a test of the program alone, VASP made r²SCAN+rVV10 single points on the same structures for 1099 steps of smaller fragments without spin. Its barriers differed from our DFT code's by a mean 0.004 eV (0.6% of their mean size), and by at most 0.03."], "outcome": "The top is a saddle that was converged on DFT's forces, with a negative curvature along its mode. DFT relaxations from its two sides gave the structures before and after it. Those could stop at 0.05 eV/Å, so either may be a shelf and no true minimum.", "top_above_the_reactants_eV": {"rev-vdW-DF2": 0.88, "r²SCAN+rVV10": 1.09, "optB88-vdW": 0.8, "RPBE": 0.62, "range": "0.47 eV, 55% of their mean size (0.29 eV without RPBE)"}, "reaction_energy_eV": {"rev-vdW-DF2": -1.59, "r²SCAN+rVV10": -1.78, "optB88-vdW": -1.5, "RPBE": -0.77, "range": "1.01 eV, 72% of their mean size (0.28 eV without RPBE)", "signs": "agree"}, "rates": {"about": "By transition-state theory, at kT/h over the highest in free energy of the top and the two sides, with no tunnelling, diffusion or count of equivalent paths. Where two fragments meet, a constant is per site, and is to be multiplied by both coverages. The adsorbate's atoms vibrate harmonically on a rigid slab, with imaginary modes and those under 50 cm⁻¹ raised to that, which understates the entropy of what is loosely bound.", "°C": [200, 300, 400], "forward": {"rev-vdW-DF2_zero_point_change_to_the_top_eV": -0.09, "rev-vdW-DF2_prefactor_over_the_top_at_300_°C_per_s": "1.1e+13", "log10_rate_constant_per_s": {"rev-vdW-DF2": [4.6, 6.1, 7.2], "r²SCAN+rVV10": [2.4, 4.3, 5.6], "optB88-vdW": [5.4, 6.8, 7.7], "RPBE": [7.3, 8.4, 9.1], "range": [4.9, 4.1, 3.5], "range_without_RPBE": [3.0, 2.5, 2.1]}}, "backward": {"rev-vdW-DF2_zero_point_change_to_the_top_eV": -0.09, "rev-vdW-DF2_prefactor_over_the_top_at_300_°C_per_s": "7.8e+13", "log10_rate_constant_per_s": {"rev-vdW-DF2": [-11.5, -7.0, -3.9], "r²SCAN+rVV10": [-15.7, -10.5, -6.9], "optB88-vdW": [-9.7, -5.5, -2.6], "RPBE": [0.0, 2.5, 4.2], "range": [15.7, 13.0, 11.1], "range_without_RPBE": [6.0, 5.0, 4.3]}}}, "in_rev-vdW-DF2": {"apart": {"Pt(CH3)3(Cp)*": "C to 1 Pt (×3)", "O*": "O to 3 Pt", "Pt(cyclo[CCHCHCHCH])(CH3)3*": "Pt to 3 Pt; C to 1 Pt (×5)", "OH*": "O to 2 Pt"}, "along_the_path": {"before": {"eV_against_the_top_on_the_structures_mesh": -0.19, "parting_C14–H15_Å": 1.1, "forming_H15–O24_Å": 2.11, "bonded": "C to 1 Pt; O to 2 Pt"}, "top": {"eV_against_the_top_on_the_structures_mesh": 0.0, "parting_C14–H15_Å": 1.31, "forming_H15–O24_Å": 1.37, "bonded": "C to 1 Pt; O to 2 Pt"}, "after": {"eV_against_the_top_on_the_structures_mesh": -0.59, "parting_C14–H15_Å": 2.5, "forming_H15–O24_Å": 0.99, "bonded": "C to 1 Pt; O to 2 Pt"}}, "at_the_top": {"bonds_to_the_slab_Å": {"C14–Pt(s)": [2.1], "O24–Pt(s)": [2.03, 2.03]}, "own_bonds_Å": {"Pt1–C2": 2.07, "Pt1–C6": 2.06, "Pt1–C10": 2.06, "Pt1–C14": 2.38, "C14–H15": 1.31, "Pt1–C16": 2.35, "C14–C16": 1.47, "Pt1–C18": 2.38, "C16–C18": 1.4, "Pt1–C20": 2.38, "C18–C20": 1.45, "Pt1–C22": 2.35, "C14–C22": 1.47, "C20–C22": 1.4}, "bader_charge_e": -0.31, "bader_charges_e": {"Pt1": 0.51, "C2": -0.06, "C6": -0.09, "C10": -0.09, "C14": -0.27, "C16": -0.08, "C18": -0.07, "C20": -0.07, "C22": -0.08, "O24": -0.79}, "work_function_eV": {"clean": 5.94, "with_it": 4.96}, "d_band_centre_of_the_bonded_atoms_when_clean_eV": -2.17, "largest_move_of_a_slab_atom_Å": 0.18, "wavenumbers_cm-1": "998i 21 26 44 54 59 80 104 108 122 132 164 211 214 222 228 249 250 349 356 378 539 540 547 551 556 643 785 791 807 815 821 836 844 857 861 861 887 893 956 1016 1033 1056 1084 1110 1209 1211 1245 1250 1274 1343 1371 1401 1404 1407 1418 1425 1426 1429 2939 2941 2952 3029 3033 3041 3045 3046 3057 3098 3103 3135 3146", "structure_Å": "Pt1 0.00 0.00 4.41; C2 -0.11 0.09 6.47; H3 0.08 1.12 6.78; H4 0.63 -0.58 6.92; H5 -1.12 -0.22 6.76; C6 2.00 0.46 4.66; H7 2.50 0.19 3.72; H8 2.08 1.54 4.84; H9 2.44 -0.09 5.50; C10 0.53 -1.98 4.65; H11 1.39 -2.09 5.32; H12 -0.33 -2.53 5.06; H13 0.78 -2.36 3.65; C14 -0.71 0.42 2.18; H15 0.41 -0.23 1.98; C16 -0.59 1.71 2.89; H17 0.14 2.48 2.65; C18 -1.53 1.76 3.93; H19 -1.69 2.59 4.61; C20 -2.28 0.51 3.93; H21 -3.08 0.25 4.61; C22 -1.78 -0.29 2.89; H23 -2.11 -1.30 2.65; O24 1.52 -0.87 1.51; Pt(s) -0.72 0.43 0.08; Pt(s) 0.89 -2.17 0.08; Pt(s) 2.33 0.32 0.08"}}, "notes": ["Pt(CH3)3(Cp)* is taken as it lands from the gas, with no full bond from its Pt to the slab. A form with one may be much lower, and may be the one in which it lands on another face.", "Whatever has over nine atoms other than H is in a wider cell than the rest. Each energy is taken against its own cell's clean slab."], "doubts": ["Some of these results are doubtful; see the notes after them."], "notes_on_the_results": {"doubts": ["Pt(cyclo[CCHCHCHCH])(CH3)3* has a ring that lies on the slab, and holds its Pt by only one carbon, so it's well on the way to splitting.", "Pt(cyclo[CCHCHCHCH])(CH3)3* has a pose 0.35 eV lower in rev-vdW-DF2 that counts as broken, though its Pt–C distance is only 2.69 Å, so its energy depends on where a bond is taken to end."]}, "run_times": ["a search for a fragment's poses with the learned potential PET-MAD (123 atoms): 1,475 s on 16 vCPUs (Intel Xeon).", "a search for a step's saddles with the learned potential PET-MAD (124 atoms): 1,229 s on 16 vCPUs (AMD EPYC).", "rev-vdW-DF2 search for a saddle and its ends in our DFT code, with the learned potential PET-MAD choosing the steps, 2 runs (124 atoms): 1,735 to 2,761 s each on 16 vCPUs (AMD EPYC).", "rev-vdW-DF2 relaxation of a slab in our DFT code (100 atoms): 124 s on 16 vCPUs (Intel Xeon).", "rev-vdW-DF2 single point on a slab in our DFT code, with a search for lower electronic states, 3 runs (100 to 124 atoms): 143 to 1,096 s each on 16 vCPUs (AMD EPYC, Intel Xeon).", "r²SCAN+rVV10 single point on a slab in our DFT code, with a search for lower electronic states, 2 runs (100 to 124 atoms): 306 to 659 s each on 16 vCPUs (AMD EPYC, Intel Xeon).", "optB88-vdW single point on a slab in our DFT code, with a search for lower electronic states, 2 runs (100 to 124 atoms): 60 to 102 s each on 16 vCPUs (AMD EPYC).", "RPBE single point on a slab in our DFT code, with a search for lower electronic states, 2 runs (100 to 124 atoms): 142 to 179 s each on 16 vCPUs (Intel Xeon).", "searches for saddles and their ends with a learned potential, and not DFT (124 atoms): 26 s on one shared H100.", "rev-vdW-DF2 force constants of an adsorbate by finite differences in our DFT code, 4 runs (124 atoms): 1,193 to 1,829 s each on 16 vCPUs (AMD EPYC)."]}